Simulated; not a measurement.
{"formula": "Pd6Ag5Bi", "space_group": "Immm", "property": "electric field gradients and quadrupole couplings", "method": {"name": "r²SCAN", "program": "our DFT code", "known_error": "In our tests on 74 crystals, 83 quadrupole couplings of various elements lay typically 10% from the measured ones, and within 25% four times in five, though small ones can be far off."}, "notes": ["The gradients are for atoms at rest. Vzz is the tensor's principal value of largest size. A coupling is the size of eQVzz/h, for the isotope's tabulated quadrupole moment Q (Stone, IAEA, INDC(NDS)-0833, 2021, and for Bi arXiv:2503.19488). A site's number counts its element's sites in the structure's order. The gradients are calculated with harder PAW data than usual, which can change the gradients at elements other than Bi by about a tenth.", "Spin–orbit coupling is left out, which can move the gradients at and beside Bi. In our tests it moved some heavy elements' by next to nothing, and Bi's in Bi₂Se₃ by over half."], "caution": "Some of these results are doubtful; see the notes after them.", "values": {"sites": {"Pd1": {"Vzz_1e21_V_per_m2": -5.04, "asymmetry": 0.53, "isotope": "105Pd", "quadrupole_coupling_size_MHz": 80.4, "highest_NQR_line_MHz": 23.0}, "Pd2": {"Vzz_1e21_V_per_m2": 4.5, "asymmetry": 0.41, "isotope": "105Pd", "quadrupole_coupling_size_MHz": 71.7, "highest_NQR_line_MHz": 20.9}, "Ag1": {"Vzz_1e21_V_per_m2": -1.06, "asymmetry": 0.16}, "Ag2": {"Vzz_1e21_V_per_m2": -0.75, "asymmetry": 0.06}, "Ag3": {"Vzz_1e21_V_per_m2": 2.99, "asymmetry": 0.8}, "Bi": {"Vzz_1e21_V_per_m2": -18.8, "asymmetry": 0.28, "Vzz_axis": "along b", "isotope": "209Bi", "quadrupole_coupling_size_MHz": 192, "highest_NQR_line_MHz": 31.8}}}, "structure": {"cell": {"a": 4.253, "b": 7.427, "c": 12.654}, "sites": [["Pd", "4g", 0, 0.2576, 0], ["Pd", "8l", 0, 0.2438, 0.3351], ["Ag", "2b", 0, 0.5, 0.5], ["Ag", "4i", 0, 0, 0.1627], ["Ag", "4j", 0.5, 0, 0.3191], ["Bi", "2c", 0.5, 0.5, 0]], "relaxed_in": "r²SCAN", "starting_structure": "a calculated one from the Alexandria database"}, "ground_state": {"method": "r²SCAN", "program": "our DFT code", "energy_above_hull_meV_per_atom": 7, "magnetic_order": "none"}, "notes_on_the_results": {"notes": ["At Bi, a coarser mesh of k-points changes the gradient by 7%.", "By Löwdin's projections, Bi's p orbital along the axis of Vzz holds 1.09 electrons, and the two across it 1.04 each on average. These counts move charge from anions to cations, so they compare only between sites with like neighbours, and to about 0.03 electron. In our tests an imbalance of under 0.2 electron followed the gradient poorly.", "The gradient at Pd1 and Pd2 is what is left of large parts that cancel. In our repeats of gradients over 0.3 × 10²¹ V/m² that passed our other checks, our DFT code's and VASP's sizes differed by over a quarter at 3 of 36 sites of Pd and 12 of 55 of Pt.", "At Pd1, Pd2, Ag1, Ag2 and Ag3, a coarser mesh of k-points may change the gradient by up to a quarter, or by 0.04 × 10²¹ V/m² where it is small.", "Where the asymmetry is near 1, Vzz's sign and axis say little."]}, "run_times": {"this_property": ["Our DFT code, r²SCAN single point with electric field gradients, 2 runs (12 atoms, 800 eV cutoff): 26 s (480 k-points) and 56 s (960 k-points) on 16 vCPUs.", "Our DFT code, r²SCAN single point (12 atoms, 480 k-points): 11 s on 16 vCPUs (AMD EPYC).", "Together these used 25 vCPU-minutes."]}}